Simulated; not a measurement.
{"formula": "ScCoPdSn", "space_group": "F-43m", "property": "plasma frequency and Fermi velocity", "method": {"name": "r²SCAN", "program": "The DFT code and BoltzTraP2 26.3.1", "known_error": "In our tests on 28 metals, its plasma frequencies missed the measured ones by 13% in the median and were mostly too high, most of all in the magnets Fe and FeSn, at 1.7 and 2.6 times the measured."}, "notes": ["BoltzTraP2 interpolated the bands from 160 irreducible k-points. The sums over the Fermi surface are at 300 K, without spin–orbit coupling, averaged over magnetic domains. The plasma frequency is Drude's, unscreened. All electrons are taken to have one mean free path λ, which isn't calculated. Correlations that make electrons heavier are left out.", "These are the figures of the magnetic order that is given, and can change much with that order.", "The remaining notes are on the crystal's structure and ground state.", "r²SCAN puts the magnetic metals Cr, Fe and Co too low in energy beside many of their compounds, so one that has been made can seem unstable, most of all where that element is among its competing phases.", "r²SCAN can give a metal moments that are too large, or that the real one lacks, and can choose the wrong order."], "caution": "The crystal's structure or ground state is in some doubt; see the notes after the results.", "structure": {"cell": {"a": 6.424}, "sites": [["Sc", "4a", 0, 0, 0], ["Co", "4c", 0.25, 0.25, 0.25], ["Pd", "4d", 0.75, 0.75, 0.75], ["Sn", "4b", 0.5, 0.5, 0.5]], "relaxed_in": "r²SCAN", "starting_structure": "a calculated one from the Open Quantum Materials Database"}, "values": {"plasma_frequency_eV": 3.04, "rms_fermi_velocity_1e5_m_per_s": 3.94, "resistivity_times_mean_free_path_1e-16_ohm_m2": 22.1}, "ground_state": {"method": "r²SCAN", "program": "dft", "energy_above_hull_meV_per_atom": 53, "magnetic_order": "antiferromagnetic", "kind_of_order_is_decided_in_this_method": false}, "notes_on_the_results": {"notes": ["On their own k-mesh, these sums have 0.38 states per eV and atom at the Fermi level.", "The remaining notes are on the crystal's structure and ground state.", "The magnetic order is undecided, since the lowest states are too close to rank with confidence.", "In its magnetic order, a distortion strains the crystal by up to 0.4%, which is averaged out in the structure that is given."]}, "run_times": {"this_property": ["r²SCAN single point with band energies, 3 runs (8 atoms, 1,728 k-points, spin-polarised): from 27 s (bands at 63 k-points) to 42 s (bands at 320 k-points) on 16 vCPUs (AMD EPYC), summing to 1.7 min.", "BoltzTraP2, band interpolation and Boltzmann transport, 2 runs (8 atoms, 10 bands): 6 s (63 irreducible k-points) and 6 s (160 irreducible k-points) on 4 vCPUs (Intel Xeon).", "Together these used 28 vCPU-minutes."]}}